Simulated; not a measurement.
{"formula": "In2Te5", "space_group": "C2/m", "property": "spin–orbit splittings at the band edges", "method": {"name": "r²SCAN with spin–orbit coupling", "program": "dft", "known_error": "In our tests on 11 semiconductors with no atom heavier than tellurium, r²SCAN's split-off energies were typically 5% under the measured ones (in Carrier and Wei, arXiv:cond-mat/0403409), while its gaps are usually too narrow, and its spin splittings have had only one test against measurement (Sakano et al., arXiv:1205.3005)."}, "notes": ["The bands, and so the gap, were made self-consistent with spin–orbit coupling, with no atom moved.", "The crystal has an inversion, which with time reversal keeps every level twofold, so no band's spins are split.", "Coordinates of k are in the reciprocal axes of the conventional cell.", "The remaining notes are on the crystal's structure and ground state.", "Without spin–orbit coupling, a narrow gap in r²SCAN+rVV10 of a compound of Sb, Te, Hg or Tl can be too wide as well as too narrow."], "structure": {"cell": {"a": 13.619, "b": 4.325, "c": 9.984, "beta": 124.38}, "sites": [["In", "4i", 0.3837, 0, 0.6017], ["Te", "2a", 0, 0, 0], ["Te", "4i", 0.1795, 0, 0.6185], ["Te", "4i", 0.3996, 0, 0.1051]], "relaxed_in": "r²SCAN+rVV10", "starting_structure": "a calculated one from the Alexandria database"}, "values": {"r²SCAN_gap_without_the_coupling_eV": 0.83, "r²SCAN_gap_with_the_coupling_eV": 0.82, "valence_top_at": "near k = (0, 0.19, 0)", "conduction_bottom_at": "zone-boundary point k = (1, 0, −0.5)", "valence_spin_splitting_meV": 0, "valence_spin_splitting_coefficient_α_eV_Å": 0, "conduction_spin_splitting_meV": 0, "conduction_spin_splitting_coefficient_α_eV_Å": 0}, "ground_state": {"method": "r²SCAN+rVV10", "program": "dft", "energy_above_hull_meV_per_atom": 0, "magnetic_order": "none"}, "notes_on_the_results": {"notes": ["Without the coupling, neither edge is a threefold level that lies clear of the other bands, so no split-off energy is given."]}, "run_times": {"this_property": ["r²SCAN single point, 2 runs (7 atoms): 9 s (48 k-points) and 16 s (180 k-points) on 4 vCPUs (AMD EPYC).", "r²SCAN single point with band energies (7 atoms, 108 k-points, bands at 180 k-points): 10 s on 16 vCPUs (AMD EPYC).", "r²SCAN single point with band energies, 2 runs (7 atoms, 108 k-points): 16 s (bands at 56 k-points) and 19 s (bands at 75 k-points) on 4 vCPUs (AMD EPYC).", "r²SCAN+SOC single point with band energies (7 atoms, 81 k-points, with a search for the band edges over many further k-points): 16 s on 16 vCPUs (AMD EPYC).", "Together these used 11 vCPU-minutes."]}}